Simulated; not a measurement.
{"film": "amorphous In–Ga–Zn oxide (In:Ga:Zn = 1:2:1)", "defect": "one Cl in place of an O", "series": "Cl atoms in place of O in amorphous In–Ga–Zn oxide (In:Ga:Zn = 1:2:1), from site to site", "method": "Plane-wave PAW DFT in our DFT code, at the one k-point (¼, ¼, ¼) and at the film's own fixed lattice. r²SCAN found the structures, with the middle of a smooth cutoff at 330 eV in the searches and then at 540 eV. HSE06, DD-PBE0 and HISS are single points at those structures, at 510 eV. DD-PBE0 has 1/ε∞ = 0.287 of exact exchange, by the film's calculated ε∞, and HISS is a double range-separated hybrid. An even number of electrons was relaxed without spin, and then tested for a lower magnetic state in r²SCAN, but not in the hybrids. \"HSE06, relaxed\" is no single point, but has each structure converged again in HSE06. At each charge DFT relaxed starting structures about the site. Where a first round of those gave a form of the wanted sort, with an even number of electrons, a learned potential proposed more. The lowest form of that sort was taken, which needn't be the lowest in the cell. Where hops were searched, it then settled, step by step, into any lower minimum that it reaches with its charge kept, either over less than 0.2 eV or, if that minimum is no hop away, by a way no higher than its lowest hop. The film wasn't annealed about it. At +1 it's the ion Cl⁻ at the chosen O's site, or within 2.5 Å of it. At −1, r²SCAN searched for a form that traps two further electrons on metals, of which one lies within 4.2 Å of that site or of the ion. Where there is none, or the level (+1/−1) lies over the conduction edge, it's a shallow donor as far as this search shows, and any such trap is at most metastable. Its starts had the ion at or beside its site, so that form and level are for an ion that has had no time to diffuse away. Parting into a neutral vacancy and a distant ion is often lower, and is estimated apart, where both were calculated. That adds the vacancy's formation energy to that of the added ion that is its cell's lowest in r²SCAN, with no interaction or barrier. Charge 0 wasn't searched, since all three traps of one electron that we tested gave it to the band in a larger cell. A formation energy has the Fermi level at the same method's conduction edge, counts Cl from ½Cl₂ and O from ½O₂ at rest, and has Kumagai and Oba's correction for a charge's images. A level (q/q′) is the Fermi level at which those charges' lowest forms tie. Unless they say otherwise, levels are counted from the same method's conduction edge in the perfect cell, with its atoms at rest, so a positive one is in the band. The valence edge is that cell's highest filled level, and a level under it means that the holes would rather be in the band. Two charges' forms may lie at different places, and what is calculated from both then includes the energy of that move. The edges are from a 2×2×2 mesh through Γ. Electrons that spread over more than a quarter of the atoms are the band's, and give no value. Atoms' charges and spins, lengths and harmonic wavenumbers are r²SCAN's, the last with all but the defect's own atoms held. A free energy adds the ideal gases, those atoms' modes and an O₂'s spin states, less the chosen O's three modes for each O of the film that those atoms include or replace, and no other change in the film's vibrations or edges. To see whether the glass itself had relaxed, each of r²SCAN's forms was undone and relaxed, which can miss a gain. A form one hop away wasn't, and may include one. It's the end of a hop that was recorded, and others may end lower. In, Ga and Zn count as bonded to O, F or N within 2.65, 2.35 and 2.5 Å, and to Cl within 0.35 more. Two anions are bonded within 2.1 Å, or 2.3 with Cl. A metal's count of O leaves out an added O₂. Its bond to O is broken or made if it passes that length by 0.15 Å on both sides. Coordinates are in Å from the middle of the defect's anions, or from the O that has most of a lone hole, as are a form's distances to the chosen site and to other forms. The film's change leaves out any atom that is added or taken out, with its bonds.", "film's_making": "The film is modelled by 8 cubic, periodic and stoichiometric cells of 171 atoms, with no surface and no hydrogen of their own. A learned potential cooled each from a melt, at 10 K/ps from 1,900 to 700 K, at no pressure. r²SCAN relaxed the cells to zero pressure, though a cube keeps a shear stress of about 1 GPa, and aged them: it put a vacancy (neutral, and +2) or a proton at each O, or a hydride beside each metal atom, relaxed, undid that and relaxed again, and kept any form that was over 0.04 eV lower with no O–O or metal–metal bond. A wider search can still find lower ones. A sputtered or ALD film isn't made so, and its structure may differ.", "known_errors": "At 30 sites of ten such defects in three compositions, r²SCAN's search was repeated with up to twice the starts and other random shakes. Of their 55 forms, 51 kept their energy within 0.05 eV. The other four differed by 0.3 to 0.5 eV (20 to 35% of r²SCAN's mean gap), two each way, so a search can miss a lower form. The two that fell were among the five traps beside F or Cl, so the level (+1/−1) may well be too high, there by 0.15 eV. In cells four times as large, relaxed again in r²SCAN at the lower cutoff and with no new search, 55 formation energies moved by 0.13 eV, and 39 levels by 0.12 (root mean squares; both about 9% of that gap). Those of charged added O, of two holes and of two trapped electrons moved by up to 0.5. At the same structures, 16 r²SCAN levels differed in VASP by 0.04 eV, and 47 formation energies by 0.08 (root mean squares; 3 and 6% of that gap). At 15 sites this defect's formation energy at +1 was higher there, by 0.13 eV (9%) on average, for a reason that we haven't traced. From each method's conduction edge, 27 two-electron levels of added O, and of N, F or Cl in an O's place, lay on average 0.60 eV higher in r²SCAN than in the RPA with G₀W₀'s edge, and 0.42 higher in HSE06 (20 and 14% of G₀W₀'s gap). DD-PBE0's and HISS's differed from the RPA's by 2 and 4% of it (root mean squares).", "lab_check": "No energy or level of this defect in an amorphous film was compared with a measurement, so those and their trends with composition are unchecked. In crystals, the enthalpies of making ZnCl₂, GaCl₃ and InCl₃ from their metals' oxides and Cl₂, with O₂ given off, were compared with measured ones, at 298 K and with r²SCAN's harmonic modes. HSE06's were 0.06 eV off for each Cl (a root mean square; 25% of these small enthalpies), within our bar of 0.2 eV, r²SCAN's 28%, DD-PBE0's 24% and HISS's 9%. HSE06's changes between metals were off by 12% of the measured changes, within our bar of 50%. None has dispersion, which would lower these open crystals, so errors may cancel there. HSE06's gap of amorphous InGaZnO₄ is 21% under measured ones, and DD-PBE0's and HISS's are 8 to 9% over.", "cell": {"atoms": "In18 Ga36 Zn18 O99", "side_Å": 13.02, "film's_density_g/cm³": 5.66}, "site": "cell 6, site 161 (InGaZn), an O that was chosen at random, apart from its cell's others", "that_O_in_the_perfect_film": {"its_metals_(and_how_many_O_each_has)": "Ga at 1.85 Å (5 O), Zn at 1.94 Å (4 O), In at 2.27 Å (5 O)", "Bader_charge_e": -1.31, "electron's_potential_energy_over_the_mean_at_O_eV": 0.33, "atoms_within_3.5_Å_of_it_xyz": "O 0.00 0.00 0.00; Ga -1.54 0.78 -0.65; Zn -0.32 -0.74 1.76; In 2.25 -0.12 -0.29; O -0.15 0.88 2.79; O -0.73 2.14 -1.95; Ga -0.56 2.35 1.84; O -1.88 2.37 0.42; O 1.99 -1.91 -1.32; O 2.14 1.42 -1.67; O 2.66 -0.13 1.77; O -2.37 0.06 -2.22; O 0.88 -2.19 2.27; Ga 0.72 1.41 -2.90; O -3.42 0.20 0.20; O -2.03 -1.45 2.40"}, "cell's_gap_eV": {"r²SCAN": 1.63, "HSE06": 2.75, "DD-PBE0": 3.81, "HISS": 3.72, "HSE06, relaxed": 2.82}, "calculated_static_permittivity_in_the_correction": 12.2, "charges": [{"charge": "+1", "starting_structures": "24", "it_is": "a chloride ion", "its_anions": [{"atom": "Cl", "its_metals_(and_how_many_O_each_has)": "Ga at 2.27 Å (4 O), Zn at 2.32 Å (3 O)", "Bader_charge_e": -0.64}], "from_the_chosen_site_Å": 0.57, "film's_change": {"furthest_move": "In by 0.54 Å", "move_over_0.5_Å": "1 In"}, "atoms_within_3.5_Å_xyz": "Cl 0.00 0.00 0.00; Ga -1.69 1.42 -0.54; Zn -0.10 -0.28 2.30; O 2.29 -1.43 -1.19; In 2.99 0.27 -0.23; O -0.56 -1.94 -2.43; O -0.58 2.61 -1.73; O -2.30 0.58 -2.15; O 1.14 -1.69 2.54; Ga 1.19 -1.49 -2.67; O 0.10 1.44 2.99; O 2.37 1.86 -1.42; O -1.88 -0.92 2.62; Ga 0.92 1.89 -2.65; O -3.31 0.79 0.33; O -1.71 2.90 0.65; O 0.76 0.20 -3.37; O 2.93 0.36 1.88", "its_own_atoms'_wavenumbers_cm⁻¹": [283, 241, 112], "formation_energy_eV": {"r²SCAN": 0.92, "HSE06": 1.24, "DD-PBE0": 1.65, "HISS": 1.61, "HSE06, relaxed": 1.27}, "of_which_the_images'_correction_in_r²SCAN_eV": 0.11, "to_add_for_a_free_energy_eV": {"against": "1 bar of Cl₂ and 0.2 bar of O₂", "100 °C": -0.03, "250 °C": -0.05}}, {"charge": "−1", "starting_structures": "46, of which 28 shared their charge with a band, or had no bond to hold it", "it_is": "a chloride ion, with two electrons trapped near it", "its_anions": [{"atom": "Cl", "its_metals_(and_how_many_O_each_has)": "Ga at 2.25 Å (4 O), Zn at 2.29 Å (3 O)", "Bader_charge_e": -0.64}], "trapped_electrons": {"of_the_highest_filled_level": "In with 3 O has 37% (and gains 1.00 e)"}, "from_the_chosen_site_Å": 0.83, "film's_change": {"furthest_move": "O by 1.52 Å", "move_over_0.5_Å": "2 O, 1 Zn and 1 In", "bonds_broken": "2 In–O and 1 Zn–O", "bonds_made": "3 In–O and 1 Zn–O"}, "atoms_within_3.5_Å_xyz": "Cl 0.00 0.00 0.00; Ga -1.56 1.52 -0.52; Zn 0.17 -0.12 2.28; O 2.44 -1.32 -1.04; O -0.38 -1.85 -2.40; O -2.22 0.68 -2.14; Ga 1.40 -1.38 -2.53; In 3.18 0.68 -0.26; O -1.62 -0.75 2.73; O -0.50 2.68 -1.81; O -3.18 0.95 0.39; O 1.43 -1.50 2.63; O 0.93 0.30 -3.23; O 0.31 1.61 2.95; O -1.51 3.01 0.64", "its_own_atoms'_wavenumbers_cm⁻¹": [296, 254, 97], "trapped_electrons'_Kohn–Sham_level_from_the_conduction_edge_eV": {"r²SCAN": -0.26, "HSE06": -0.78, "DD-PBE0": -1.68, "HISS": -1.2, "HSE06, relaxed": -0.9}, "formation_energy_eV": {"r²SCAN": 2.67, "HSE06": 2.62, "DD-PBE0": 2.2, "HISS": 2.53, "HSE06, relaxed": 2.58}, "of_which_the_images'_correction_in_r²SCAN_eV": 0.11, "to_add_for_a_free_energy_eV": {"against": "1 bar of Cl₂ and 0.2 bar of O₂", "100 °C": -0.04}}], "between_the_charges'_forms_in_r²SCAN_Å": {"+1 and −1": 0.3}, "levels_from_the_conduction_edge_eV": {"(+1/−1)": {"r²SCAN": 0.88, "HSE06": 0.69, "DD-PBE0": 0.27, "HISS": 0.46, "HSE06, relaxed": 0.66}}, "stablest_of_these_charges_at_the_conduction_edge,_before_any_hop": {"r²SCAN": "+1", "HSE06": "+1", "DD-PBE0": "+1", "HISS": "+1", "HSE06, relaxed": "+1"}, "those_methods_agree_on_it": true, "formation_energy_of_this_site's_bare_vacancy,_before_any_settling_elsewhere,_by_charge_eV": {"+2": {"r²SCAN": 4.29, "HSE06": 4.54, "DD-PBE0": 5.47, "HISS": 5.52, "HSE06, relaxed": 4.62}, "0": {"r²SCAN": 3.55, "HSE06": 3.39, "DD-PBE0": 3.45, "HISS": 3.75, "HSE06, relaxed": 3.39}}, "energy_of_filling_it_from_½Cl₂,_with_electrons_at_the_conduction_edge_eV": {"from charge 0 to +1": {"r²SCAN": -2.63, "HSE06": -2.14, "DD-PBE0": -1.8, "HISS": -2.14, "HSE06, relaxed": -2.11}, "from charge +2 to +1": {"r²SCAN": -3.37, "HSE06": -3.3, "DD-PBE0": -3.82, "HISS": -3.92, "HSE06, relaxed": -3.35}}, "if_it_parts_into_that_vacancy_and_a_distant_ion": {"added_ions_compared_in_this_cell": 1, "formation_energy_of_the_lowest_at_−1_eV": {"r²SCAN": -1.77, "HSE06": -1.66, "DD-PBE0": -2.15, "HISS": -2.06, "HSE06, relaxed": -1.71}, "its_sum_with_the_neutral_vacancy's_eV": {"r²SCAN": 1.77, "HSE06": 1.73, "DD-PBE0": 1.3, "HISS": 1.69, "HSE06, relaxed": 1.68}, "that_sum_over_the_searched_form_at_−1_eV": {"r²SCAN": -0.9, "HSE06": -0.89, "DD-PBE0": -0.89, "HISS": -0.84, "HSE06, relaxed": -0.91}, "level_(+1/−1)_with_that_sum,_from_the_conduction_edge_eV": {"r²SCAN": 0.43, "HSE06": 0.24, "DD-PBE0": -0.17, "HISS": 0.04, "HSE06, relaxed": 0.2}}, "notes": ["At charge −1, in r²SCAN, the highest filled level lies over the conduction edge or within 0.3 eV of it, so in a larger cell the band may take its electrons.", "In r²SCAN, HSE06, DD-PBE0, HISS and relaxed HSE06 it's a shallow donor here, unless the ion can leave its site behind, and this form at −1 is at most metastable."], "note_on_the_runs": "A run of rough relaxations has up to four, with the time of all and the steps of the longest.", "run_times": ["rough r²SCAN relaxations of a search, in our DFT code, 30 runs (171 atoms): 106 to 2,273 s each on 4 vCPUs (AMD EPYC, Intel Xeon).", "relaxations with a learned potential, and not DFT (171 atoms): 4 s on one shared H100.", "r²SCAN relaxation and single point, in our DFT code, 3 runs (171 atoms): 192 to 286 s each on 8 vCPUs (AMD EPYC, Intel Xeon).", "single points in HSE06, DD-PBE0, HISS, with the search for lower states, in our DFT code, 2 runs (171 atoms): 43 to 65 s each on one H100.", "HSE06 relaxation and single point, in our DFT code, 2 runs (171 atoms): 23 to 30 s each on one H100.", "r²SCAN force constants by finite differences, in our DFT code, 3 runs (171 atoms): 363 to 725 s each on 8 vCPUs (AMD EPYC, Intel Xeon).", "the molecule Cl₂ in each method, with its modes, in our DFT code (2 atoms): 184 s on 8 vCPUs (Intel Xeon).", "the molecule O₂ in each method, in our DFT code (2 atoms): 88 s on one H200.", "rough r²SCAN relaxations of a search, in our DFT code (171 atoms): 49 s on 8 vCPUs (AMD EPYC).", "single points in HSE06, DD-PBE0, HISS, with the search for lower states, in our DFT code (171 atoms): 40 s on one H200.", "HSE06 relaxation and single point, in our DFT code (171 atoms): 26 s on one H200.", "single points in r²SCAN, HSE06, DD-PBE0, HISS, with the search for lower states, in our DFT code (171 atoms): 139 s on one H200.", "single points in HSE06, with the search for lower states, in our DFT code (171 atoms): 38 s on one H200."]}